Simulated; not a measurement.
{"formula": "SrScO(AsO4)", "space_group": "C2/c", "property": "band gap under pressure", "method": {"name": "r²SCAN, from cells of slightly less and more volume with the shape and atoms relaxed, at 0 K", "program": "dft", "known_error": "In our tests of r²SCAN on nine mostly stiff crystals without moments, the gap's dE/d ln V was on average 1.0 eV from the measured one and its dE/dP 7 meV per GPa, though a soft crystal's error per GPa can be many times that."}, "notes": ["The remaining notes are on the crystal's structure and ground state.", "The gap in r²SCAN is typically 20 to 30% too narrow, by our tests."], "values": {"gap_slope_with_pressure_meV_per_GPa": 13.9, "gap_slope_with_log_volume_eV": -1.32, "least_direct_gap_slope_with_log_volume_eV": -1.32, "hydrostatic_bulk_modulus_GPa": 95.5}, "structure": {"cell": {"a": 6.966, "b": 9.352, "c": 7.308, "beta": 112.55}, "sites": [["Sr", "4e", 0, 0.3272, 0.25], ["Sc", "4a", 0, 0, 0], ["As", "4e", 0, 0.6804, 0.25], ["O", "4e", 0, 0.0761, 0.25], ["O", "8f", 0.1046, 0.2159, 0.6214], ["O", "8f", 0.1743, 0.4285, 0.9176]], "relaxed_in": "r²SCAN", "starting_structure": "a calculated one from the Alexandria database"}, "ground_state": {"method": "r²SCAN", "program": "dft", "energy_above_hull_meV_per_atom": 30, "band_gap_eV": 3.57, "magnetic_order": "none"}, "notes_on_the_results": {"notes": ["With 2% less and more volume (steps of 0.02 in ln V), and the shape and atoms relaxed, the pressure changes by +1.99 and −1.83 GPa, which is a bulk modulus of 95.5 GPa. Each 1% of volume changes a by 0.46%, b by 0.20% and c by 0.39%, and the angles too.", "The r²SCAN gap changes by +27 meV when squeezed and by −26 meV when stretched, so dE/d ln V is −1.32 eV and dE/dP is 13.9 meV per GPa.", "The gap stays direct, so the least direct gap has nearly the same slope."]}, "run_times": {"this_property": ["r²SCAN relaxation in a fixed cell, 7 runs (16 atoms, 175 k-points): from 13 s (2 steps) to 22 s (5 steps) on 16 vCPUs (AMD EPYC), summing to 2.0 min.", "r²SCAN single point with band energies, 3 runs (16 atoms, 45 k-points): from 6 s (bands at 58 k-points) to 8 s (bands at 56 k-points) on 16 vCPUs (AMD EPYC), summing to 22 s.", "Together these used 38 vCPU-minutes."]}}